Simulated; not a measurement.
{"formula": "CoZn2Si", "space_group": "P6_3/mmc", "property": "optical response and colour of a metal", "method": {"name": "r²SCAN", "program": "dft", "known_error": "In our tests on 21 metals, its reflectance near 633 nm missed the measured one by 4 percentage points in the median, but by 19 to 28 in copper, TiN and AuAl₂, and in an earlier test by 38 in VN."}, "notes": ["The spectrum is that of independent particles, without local fields or spin–orbit coupling. The free electrons' damping isn't calculated, but taken as 0.1 eV. The transitions between bands are smeared by 0.1 eV, and their lifetimes, which would smooth peaks and dips, are left out.", "A reflectance is a flat surface's at normal incidence, and the colour is that of its mirror reflection in daylight. They and ε are means over polarisations. The film is free-standing and has that mean ε, and the sunlight is AM1.5G. The sphere is far smaller than the wavelength, and a value for a range is a mean over photon energy. The dip is the lowest clear local minimum from 390 to 750 nm, and its place is only rough.", "The lowest plasmon is taken as the first energy at which ε₁ rises through zero with an ε₂ under 2, or under 5 if that zero is sharp. The strongest peak of energy loss can lie far higher. Over 8 eV ε₁ often grazes zero, so the plasmon can be many eV wide, and another zero could have counted. Its energy hasn't been tested against measurement.", "The remaining notes are on the crystal's structure and ground state.", "r²SCAN puts the magnetic metals Cr, Fe and Co too low in energy beside many of their compounds, so one that has been made can seem unstable, most of all where that element is among its competing phases."], "values": {"unscreened_plasma_energy_of_free_electrons_eV": 5.18, "least_unscreened_plasma_energy_over_polarisations_eV": 2.51, "polarisation_of_plasmon_and_onset": "across c", "lowest_plasmon_eV": 17.56, "interband_onset_eV": null, "reflectance_percent": {"450 nm": 46, "550 nm": 45, "633 nm": 45, "650 nm": 45}, "permittivity_at_633_nm": {"ε1": 8.2, "ε2": 13}, "dip_in_reflectance": {"wavelength_nm": 420, "reflectance_percent": 43}, "interband_ε2": {"0.5 eV": 19, "0.75 eV": 16, "1 eV": 11, "1.25 eV": 15, "1.5 eV": 15, "2 eV": 13, "3 eV": 14, "5 eV": 11}, "colour_CIELAB": {"L*": 73, "a*": -2, "b*": -1, "C*": 2}, "sunlight_absorbed_by_an_opaque_piece_percent": 49, "daylight_through_a_10_nm_film_percent": 29, "width_of_hyperbolic_range_eV": 0.29, "absorption_of_a_small_sphere_in_water_um2_per_um3": {"400 to 700 nm": 12, "700 to 1350 nm": 5.4}, "mean_interband_ε2_from_800_to_2500_nm": 14}, "structure": {"cell": {"a": 3.87, "c": 7.975}, "sites": [["Co", "2c", "1/3", "2/3", 0.25], ["Zn", "4f", "1/3", "2/3", 0.5754], ["Si", "2b", 0, 0, 0.25]], "relaxed_in": "r²SCAN", "starting_structure": "a calculated one from the Alexandria database"}, "ground_state": {"method": "r²SCAN", "program": "dft", "energy_above_hull_meV_per_atom": 75, "magnetic_order": "none"}, "notes_on_the_results": {"notes": ["The free electrons' plasma energy is 5.18 eV (6.1 across c and 2.5 along c). The plasmon is given for light polarised across c, where the crystal conducts best. That polarisation's ε₁ first rises through zero at 1.82 eV, but with an ε₂ of 15 that is too damped to count as a plasmon. The lowest zero that is sharp, or has little loss, is the plasmon at 17.56 eV.", "Up to 8 eV, the mean ε₂ of the transitions between bands has local peaks of 18 at 0.5 eV, 16 at 1.4 eV, 17 at 2.4 eV and 20 at 4.2 eV. For light polarised across c, the ε₂ of the transitions between bands is already over 1 at 0.3 eV, the lowest energy that is looked at, so no onset is given. A clear window, in which it stays under 1 just above the plasmon, is looked for only where the plasmon lies under 5 eV.", "At 633 nm, depending on the polarisation, it reflects 46% across c and 43% along c, a contrast of 3 points.", "The absorption of a small sphere of it in water has no strong, clear peak between 0.5 and 5 eV, but rises to 47 μm² per μm³ by 5 eV. The sphere's plasmon needs ε₁ near −3.5 and a small ε₂.", "From 0.72 eV to 1.01 eV the crystal is hyperbolic: ε₁ is negative for one polarisation and positive for another, and in both larger in size than ε₂. The loss matters least at 0.74 eV, where ε is −43 + 31i across c and 4.6 + 3.4i along c. Its lower end is set by the positive ε₁, and just beyond it ε is 3.2 + 3.8i along c. Its upper end is set by the negative ε₁, and just beyond it ε is −18 + 18i across c."]}, "run_times": {"this_property": ["r²SCAN single point with independent-particle optics (8 atoms, 726 k-points, 90 bands, k·p interpolation between the k-points): 1.7 min on 4 vCPUs (Intel Xeon)."]}}